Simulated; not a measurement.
{"reaction": "Ti(OMe)4 + H2O → Ti(OH)(OMe)3 + MeOH", "what": "Exchange of OMe in tetramethoxotitanium with H2O, in the gas", "ligands": {"OMe": "methoxo", "OH": "hydroxo"}, "about": "Each species is calculated as one uncharged molecule in vacuum, in its lowest form found, whatever its form in a real solid, liquid or vapour. Molecules are chosen to fill series, and some have never been made.", "series": ["Exchange of OMe in M(OMe)4 with H2O, in the gas", "Exchange of X in Ti(OMe)3X with H2O, in the gas", "Exchange of X in TiX4 with H2O, in the gas", "Exchange of OMe in Ti(OMe)3Z with H2O, in the gas", "Exchange of OMe in Ti(OMe)4 with a co-reactant, in the gas"], "method": {"program": "Our DFT code, in Gaussian basis sets, with all electrons and scalar relativity (X2C).", "structures": "Shapes, conformers and spins were searched with the learned potential OrbMol-v2. The lowest few of each spin were then relaxed in PBE0-D3(BJ), which also gave the harmonic vibrations. That used x2c-TZVPPall on C and H, and the energies' basis on other atoms.", "energies": "Single points on those structures, each with a search for lower electronic states, in x2c-TZVPPall (quadruple zeta from K on) with added diffuse functions, and with no counterpoise correction. Open shells are unrestricted, and so is a singlet where that lowers it. Each species has the spin that is lowest in ωB97M-V, which is the main method. ωB97M(2) is a double hybrid.", "CCSD(T)": "On restricted Hartree–Fock orbitals, in x2c-TZVPPall, plus MP2's change on going to x2c-QZVPPall with added diffuse functions. Hf to Hg instead have cc-pwCVTZ-PP and cc-pwCVQZ-PP, with core potentials. The valence is correlated, with any shells just under it, and the rest is frozen. It isn't extrapolated to a complete basis.", "ωB97M-V in PySCF": "A repeat in a second code, PySCF, on the same structures, in def2-TZVPPD, which has core potentials beyond Kr and otherwise no relativity.", "thermal_terms": "An ideal gas at 1 bar, of rigid rotors with PBE0-D3(BJ)'s unscaled harmonic vibrations. The entropy of modes under about 100 cm⁻¹ is damped by Grimme's formula. Only one conformer counts, so entropies and free energies of floppy molecules are rough. All the methods share these terms, and the spin–orbit shift.", "charges_and_bond_orders": "Intrinsic charges and spin populations come from our DFT code's own form of intrinsic atomic orbitals, and bond orders are Wiberg–Mayer indices in similar orbitals.", "spin_orbit_coupling": "Only degenerate radicals' first-order lowering is counted, from their PBE0 orbitals, or for a free atom from our DFT code's built-in PBE atom."}, "check_against_measurements": "This reaction counts as unchecked, as the check had too few cases like it. On 30 measured exchange enthalpies (nearly all the mean, per ligand, of replacing all of a centre's halides, methyls or hydrides with HF or water), ωB97M-V is off by a mean of 5 kJ/mol (11%), and passes the marks that were set beforehand.", "check_of_the_search": "Of 139 random reactions that were searched again, with 2.5 times the effort and other random starts, 0 of 263 species and 2 of 32 saddles came out over 4 kJ/mol lower. The largest fall in a barrier was 41 kJ/mol (13%). The reaction enthalpies moved by a mean of 0.1 kJ/mol (0.04%). That leaves out 1 whose repeat hadn't ended.", "products_less_reactants": {"enthalpy_at_298_K_kJ_per_mol": {"ωB97M-V": 8.9, "PBE0-D3(BJ)": 11.2, "r²SCAN-D4": 11.6, "ωB97M(2)": 11.7, "CCSD(T)": 13.1, "ωB97M-V in PySCF": 9.1}, "agreement": "The 6 values agree on its sign. They span 4 kJ/mol, or 48% of ωB97M-V's.", "its_parts_kJ_per_mol": {"ωB97M-V electronic energy": 8.8, "spin–orbit shift": 0.0, "PBE0-D3(BJ) zero-point energy": 3.0, "heating to 298 K": -2.9}, "PBE0-D3(BJ)_entropy_at_298_K_J_per_mol_K": 25, "ωB97M-V_Gibbs_energy_at_1_bar_kJ_per_mol": {"298 K": 1, "500 K": -6, "700 K": -13}, "D3(BJ)_dispersion's_part_of_PBE0's_value_kJ_per_mol": 3.1}, "barrier": {"path": "One step, in the reactant's spin, in which one molecule of the co-reactant binds to the centre, and passes a hydrogen to the leaving ligand's donor atom. No other mechanism was searched, and one may be faster. Any complex of the two reactants isn't calculated here. Where a Lewis acid meets a base such as NH3 or H2O, the barrier from their complex can be higher by 100 kJ/mol or more.", "search": "It's the lowest found in 40 tries with the learned potential OrbMol-v2, refined in PBE0-D3(BJ). Only the potential's own saddle, which lies close by, was followed downhill to both sides.", "check_against_measurements": "This kind of step is unchecked, as the check had no such case. A check on 9 measured activation energies (of β-hydride elimination from alkyls of B, Al and Ga, and of the decay of SiH4, Si2H6 and GeH4) missed its marks, as only 5 gave a saddle in PBE0. With ωB97M-V added for such saddles, 9 of the same cases give one, and ωB97M-V is off by a mean of 10 kJ/mol (6.3%), and most on Si2H6, whose saddle lies under its products. Its changes between like molecules are 83% off, and too few are clear for a verdict.", "notes": ["In enthalpy the saddle lies below the separate products, so parting those takes more than this barrier."], "from_the_separate_reactants_to_the_saddle_without_tunnelling": {"enthalpy_at_298_K_kJ_per_mol": {"ωB97M-V": 8.6, "PBE0-D3(BJ)": 6.3, "r²SCAN-D4": -3.5, "ωB97M(2)": 7.9, "CCSD(T)": 5.7, "ωB97M-V in PySCF": 7.2}, "agreement": "The 6 values leave its sign open, as at least one is within 4 kJ/mol of zero. They span 12 kJ/mol, or 141% of ωB97M-V's.", "its_parts_kJ_per_mol": {"ωB97M-V electronic energy": 13.9, "spin–orbit shift": 0.0, "PBE0-D3(BJ) zero-point energy": 2.8, "heating to 298 K": -8.1}, "PBE0-D3(BJ)_entropy_at_298_K_J_per_mol_K": -172, "ωB97M-V_Gibbs_energy_at_1_bar_kJ_per_mol": {"298 K": 60, "500 K": 92, "700 K": 122}, "D3(BJ)_dispersion's_part_of_PBE0's_value_kJ_per_mol": -11.5}, "saddle_in_PBE0-D3(BJ)": {"imaginary_wavenumber_cm⁻¹": 811, "breaking": [{"bond": "O–H", "length_Å": 1.231, "order": 0.39}, {"bond": "Ti–O", "length_Å": 2.065, "order": 0.42}], "forming": [{"bond": "O–H", "length_Å": 1.165, "order": 0.44}, {"bond": "Ti–O", "length_Å": 2.075, "order": 0.42}], "moving_hydrogen's_intrinsic_charge_e": 0.38, "centre's_intrinsic_charge_e": 1.54, "atoms_Å": "Ti 0.000 0.000 0.000; C -1.832 1.099 2.268; O -1.449 0.005 1.472; H -1.019 1.421 2.925; H -2.111 1.942 1.631; H -2.694 0.828 2.883; C 0.041 -1.490 -2.564; O 0.229 -1.336 -1.190; H 1.002 -1.665 -3.059; H -0.418 -0.600 -3.008; H -0.606 -2.351 -2.760; C -2.342 1.432 -1.275; O -1.027 1.124 -0.951; H -2.598 1.034 -2.262; H -2.479 2.518 -1.301; H -3.040 1.009 -0.544; C 2.794 0.670 0.685; O 1.484 0.951 0.289; H 3.394 0.348 -0.172; H 2.811 -0.119 1.443; H 3.246 1.574 1.103; O 0.372 -1.328 1.551; H -0.693 -0.793 1.859; H 0.344 -2.257 1.320"}}, "rates": {"method": "Transition-state theory for this one path, with no tunnelling or recrossing, for a free precursor molecule in 100 Pa of the co-reactant. It's capped where the step or its reverse would outrun the collisions of hard spheres 5 Å across. Where the two bind by over about 90 kJ/mol, most of the precursor can be held as their complex, and reacts more slowly than this. It's the forward rate alone, in the high-pressure limit, so a small molecule at a reactor's pressure can be far slower, and a surface far faster. The rates aren't checked against measurements, and an error of 10 kJ/mol changes one 8-fold at 300 °C. The methods share their entropies, whose error can be tenfold too, and isn't in the spread.", "200 °C": {"log10_of_the_rate_per_s": {"ωB97M-V": 0.3, "PBE0-D3(BJ)": 0.6, "r²SCAN-D4": 1.7, "ωB97M(2)": 0.4, "CCSD(T)": 0.6}, "spread_across_methods_in_powers_of_ten": 1.3, "in_ωB97M-V": {"set_by": "the saddle", "ΔH_kJ_per_mol": 8, "log10_of_the_prefactor_of_exp(−ΔH/RT)_per_s": 1.2}}, "300 °C": {"log10_of_the_rate_per_s": {"ωB97M-V": 0.7, "PBE0-D3(BJ)": 0.9, "r²SCAN-D4": 1.8, "ωB97M(2)": 0.7, "CCSD(T)": 0.9}, "spread_across_methods_in_powers_of_ten": 1.1, "in_ωB97M-V": {"set_by": "the saddle", "ΔH_kJ_per_mol": 9, "log10_of_the_prefactor_of_exp(−ΔH/RT)_per_s": 1.5}}, "400 °C": {"log10_of_the_rate_per_s": {"ωB97M-V": 1.0, "PBE0-D3(BJ)": 1.1, "r²SCAN-D4": 1.9, "ωB97M(2)": 1.0, "CCSD(T)": 1.2}, "spread_across_methods_in_powers_of_ten": 0.9, "in_ωB97M-V": {"set_by": "the saddle", "ΔH_kJ_per_mol": 9, "log10_of_the_prefactor_of_exp(−ΔH/RT)_per_s": 1.7}}}, "species": [{"species": "Ti(OMe)4", "name": "tetramethoxotitanium", "formula": "C4H12O4Ti", "spin": "singlet", "starts_relaxed": {"by the learned potential": 32, "by DFT, until clearly higher": 2}, "in_PBE0-D3(BJ)": {"bonds_to_the_centre": [{"ligand": "OMe", "count": 4, "distances_Å": {"Ti–O": 1.792}, "bond_order": 0.96, "relaxed_force_constant_N_per_m": 346, "ligand's_intrinsic_charge_e": -0.38}], "angles_degrees": {"O–Ti–O": [109, 110]}, "centre's_charge_e": {"intrinsic": 1.51, "Bader": 2.32}, "dipole_moment_D": 0.08, "highest_filled_level_eV": -7.65, "orbital_gap_eV": 7.07, "zero_point_energy_kJ_per_mol": 436.7, "entropy_at_298_K_J_per_mol_K": 522, "strongest_harmonic_infrared_bands_[cm⁻¹,km/mol]": [[644, 595], [1167, 660], [1192, 1171], [3005, 403], [3076, 275]], "atoms_Å": "Ti 0.000 0.000 0.000; C -1.435 -0.094 2.677; O -1.194 -0.239 1.314; H -0.596 0.398 3.181; H -2.335 0.509 2.838; H -1.592 -1.073 3.140; C 0.354 -2.254 -2.008; O 0.362 -1.560 -0.803; H 1.362 -2.606 -2.247; H 0.006 -1.621 -2.831; H -0.305 -3.126 -1.939; C -1.805 1.880 -1.556; O -0.682 1.138 -1.204; H -2.161 1.580 -2.547; H -1.558 2.946 -1.591; H -2.620 1.736 -0.839; C 2.861 0.397 0.924; O 1.514 0.661 0.696; H 3.149 -0.582 0.526; H 3.071 0.407 1.998; H 3.481 1.162 0.447"}}, {"species": "H2O", "name": "water", "formula": "H2O", "smiles": "O", "spin": "singlet"}, {"species": "Ti(OH)(OMe)3", "name": "hydroxotrimethoxotitanium", "formula": "C3H10O4Ti", "spin": "singlet", "starts_relaxed": {"by the learned potential": 32, "by DFT, until clearly higher": 3}, "in_PBE0-D3(BJ)": {"bonds_to_the_centre": [{"ligand": "OH", "count": 1, "distances_Å": {"Ti–O": 1.821}, "bond_order": 0.93, "relaxed_force_constant_N_per_m": 337, "ligand's_intrinsic_charge_e": -0.43}, {"ligand": "OMe", "count": 3, "distances_Å": {"Ti–O": 1.783}, "bond_order": 0.99, "relaxed_force_constant_N_per_m": 360, "ligand's_intrinsic_charge_e": -0.36}], "angles_degrees": {"O–Ti–O": [107, 108, 110, 111]}, "centre's_charge_e": {"intrinsic": 1.52, "Bader": 2.33}, "dipole_moment_D": 2.09, "highest_filled_level_eV": -7.87, "orbital_gap_eV": 7.12, "zero_point_energy_kJ_per_mol": 361.2, "entropy_at_298_K_J_per_mol_K": 497, "strongest_harmonic_infrared_bands_[cm⁻¹,km/mol]": [[657, 218], [742, 224], [1170, 304], [1192, 858], [3009, 273]], "atoms_Å": "Ti 0.000 0.000 0.000; O -0.150 -1.052 -1.479; H -0.060 -0.801 -2.397; C 0.502 -1.465 2.628; O -0.085 -1.054 1.435; H -0.152 -1.228 3.473; H 1.467 -0.973 2.787; H 0.664 -2.547 2.612; C -2.521 1.631 0.597; O -1.314 1.206 0.052; H -2.763 1.072 1.507; H -2.465 2.694 0.848; H -3.333 1.490 -0.123; C 2.112 2.179 0.011; O 1.534 0.913 -0.013; H 1.347 2.963 0.016; H 2.733 2.294 0.904; H 2.749 2.319 -0.868"}}, {"species": "MeOH", "name": "methanol", "formula": "CH4O", "smiles": "CO", "spin": "singlet"}], "run_times": ["search over shapes, conformers and spins, with the learned potential OrbMol-v2, 4 runs (3 to 21 atoms): 13 to 120 s each on 4 vCPUs (AMD EPYC).", "PBE0-D3(BJ) relaxations and vibrations, in our DFT code, 2 runs (18 to 21 atoms): 201 to 399 s each on 8 vCPUs (AMD EPYC).", "single points in four functionals, with PBE0's charges and bond orders, in our DFT code, 3 runs (18 to 24 atoms): 91 to 221 s each on 8 vCPUs (AMD EPYC).", "PBE0-D3(BJ) relaxations and vibrations, in our DFT code, 2 runs (3 to 6 atoms): 7 to 16 s each on 4 vCPUs (AMD EPYC).", "single points in four functionals, with PBE0's charges and bond orders, in our DFT code, 2 runs (3 to 6 atoms): 13 to 20 s each on 4 vCPUs (AMD EPYC).", "CCSD(T) in a triple-zeta basis, and MP2 in a quadruple-zeta one, in our DFT code (21 atoms): 356 s on 32 vCPUs (AMD EPYC).", "CCSD(T) in a triple-zeta basis, and MP2 in a quadruple-zeta one, in our DFT code, 2 runs (3 to 6 atoms): 3 to 5 s each on 4 vCPUs (AMD EPYC).", "CCSD(T) in a triple-zeta basis, and MP2 in a quadruple-zeta one, in our DFT code (18 atoms): 495 s on 16 vCPUs (AMD EPYC).", "search for the saddle point, with the learned potential OrbMol-v2 (24 atoms): 911 s on 4 vCPUs (AMD EPYC).", "PBE0-D3(BJ) saddle search and vibrations, in our DFT code (24 atoms): 273 s on 8 vCPUs (AMD EPYC).", "CCSD(T) in a triple-zeta basis, and MP2 in a quadruple-zeta one, in our DFT code (24 atoms): 34 s on one H100."]}